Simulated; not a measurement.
{"series": "The resistivity of foreign atoms on the Si site of PdSi", "what_changes": "the foreign element", "about": "These values are gathered from the members' own records, and the series may have further members that aren't given here. A pair of members is compared in the methods that have both. The methods disagree on it if two put it in opposite orders, each by more than any stated margin, and it's otherwise too close to tell if one is within that margin. Signs are counted likewise. A percentage is null where the mean size is within the margin. Agreement between methods doesn't show that they're right.", "quantities": [{"quantity": "the added resistivity in the dilute limit, in µΩ·cm per at.%, as a mean over directions", "methods_and_checks": ["The cold residual resistivity of a lone relaxed defect, by plane-wave PAW DFT, with no spin–orbit coupling. This method passed its lab check on elemental metals. The main method differed from the measured residual resistivities of 67 solutes and vacancies, in 12 elemental metals, by 30% on average, where our limit for passing is 35%. The 6 vacancies were off by a factor of 1.6 on average (5 too high), and the 12 solutes in cobalt by a factor of 1.6 on average (11 too low). The worst was a magnetic solute, too low by a factor of 4.9 in r²SCAN, but within a quarter in three other functionals. The main method differed from 6 less certain values, among them Ru's only two, by a factor of 2.3 on average. We found no measurement for Rh, Ir or a compound."], "members": [{"member": "C beside a vacancy on the Si site", "note": "In r²SCAN it's only metastable, since the same atoms are 0.97 eV lower as a pair: C near the Si site, with its atom gone and one or more others displaced.", "r²SCAN": 35.4, "PBEsol": 34.5, "RPBE": 35.9, "LAK": 36.9}, {"member": "N off the middle of the Si site", "note": "In r²SCAN it's only metastable, since the same atoms are 0.59 eV lower as a pair: N near the Si site, with its atom gone and one or more others displaced.", "r²SCAN": 34.7, "PBEsol": 33.9, "RPBE": 34.8, "LAK": 35.6}, {"member": "O bound to a vacancy on the Si site", "r²SCAN": 36.6, "PBEsol": 36.0, "RPBE": 37.4, "LAK": 37.8}, {"member": "Cl", "r²SCAN": 38.6, "PBEsol": 38.6, "RPBE": 39.7, "LAK": 39.0}], "agreement": {"margin": 0.1, "all methods": {"on_each_member's_sign": {"agree": 4, "disagree": 0}, "on_each_pair's_order": {"agree": 6, "disagree": 0}}, "PBEsol against r²SCAN": {"on_each_member's_sign": {"agree": 4, "disagree": 0}, "on_each_pair's_order": {"agree": 6, "disagree": 0}, "mean_difference": -0.575, "mean_absolute_difference_as_percent_of_the_mean_size": 1.6, "mean_absolute_difference_in_changes_between_members_as_percent_of_their_mean_size": 22.5}, "RPBE against r²SCAN": {"on_each_member's_sign": {"agree": 4, "disagree": 0}, "on_each_pair's_order": {"agree": 6, "disagree": 0}, "mean_difference": 0.625, "mean_absolute_difference_as_percent_of_the_mean_size": 1.7, "mean_absolute_difference_in_changes_between_members_as_percent_of_their_mean_size": 25.6}, "LAK against r²SCAN": {"on_each_member's_sign": {"agree": 4, "disagree": 0}, "on_each_pair's_order": {"agree": 6, "disagree": 0}, "mean_difference": 1.0, "mean_absolute_difference_as_percent_of_the_mean_size": 2.8, "mean_absolute_difference_in_changes_between_members_as_percent_of_their_mean_size": 27.9}}}]}